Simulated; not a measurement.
{"formula": "CuRh(SO4)2", "space_group": "C2/m", "property": "a calculation that gave no result", "of": {"calculation": "the phonons' Boltzmann equation", "settings": {"functional": "r2SCAN", "temperature": 300, "grain": 100}}, "method": {"name": "the phonons' Boltzmann equation, for the crystal as relaxed in r²SCAN", "program": "dft"}, "notes": ["The remaining notes are on the crystal's structure and ground state.", "r²SCAN binds monovalent Cu in oxides too weakly against divalent Cu and the metal, by about 0.1 eV for each Cu atom in our test against measurement. So it makes Cu₂O unstable against CuO and Cu, though the real one is stable.", "Without a U, r²SCAN can turn an insulating oxide or halide with moments into a metal.", "r²SCAN can give a metal moments that are too large, or that the real one lacks, and can choose the wrong order."], "structure": {"cell": {"a": 7.917, "b": 5.244, "c": 6.67, "beta": 92.64}, "sites": [["Cu", "2a", 0, 0, 0], ["Rh", "2c", 0, 0, 0.5], ["S", "4i", 0.3461, 0, 0.2664], ["O", "4i", 0.241, 0, 0.0817], ["O", "4i", 0.2524, 0, 0.4526], ["O", "8j", 0.0417, 0.268, 0.7323]], "relaxed_in": "r²SCAN", "starting_structure": "a calculated one, made by putting other elements into a structure from the Materials Project or the Crystallography Open Database and relaxing it with the learned potential PET-OMat"}, "ground_state": {"method": "r²SCAN", "program": "dft", "energy_above_hull_meV_per_atom": 40, "magnetic_order": "ferrimagnetic", "kind_of_order_is_decided_in_this_method": false}, "notes_on_the_results": {"notes": ["The conductivity isn't settled, since in 1 of the first 2 pairs of displaced supercells the electrons settled with other magnetic moments than the crystal's at rest. The supercells have other k-points and another smearing than the ground state, which can change a metal's moments too."]}, "run_times": {"this_calculation": ["Drawing of randomly displaced supercells: 2 s on 4 vCPUs (AMD EPYC).", "r²SCAN single point, 4 runs (spin-polarised): from 34 s (36 atoms, 48 k-points) to 51 s (60 atoms, 3×3×3 k-mesh) on 16 vCPUs (AMD EPYC), summing to 2.8 min.", "Together these used 45 vCPU-minutes."]}}